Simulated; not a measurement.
{"formula": "Cd2Si(P2O7)2", "space_group": "C2/c", "property": "orbital make-up of the electronic states", "method": {"name": "r²SCAN, with Löwdin's projections of the states", "program": "our DFT code", "known_error": "In our tests on 61 crystals, our DFT code and VASP agreed within 0.05 eV on a centre and 1 point on a share nine times in ten, but another choice of orbitals often changes a share by 10 to 60% of itself, and typically moves a centre by 0.1 eV, or by 0.3 for an early metal's d and 0.7 for a metal's p."}, "notes": ["Our DFT code projects the states on free atoms' orbitals, made orthogonal by Löwdin's method, and our own script averages over energy, so counts and shares are approximate.", "A shell's centre is the mean energy of the middle 80% of its filled states, over all its element's atoms, and its marks are the means around their 10% and 90% points. Its count includes its share of the bonds, so a formally empty shell has one too.", "What a shell has below the lowest energy that is counted, as in the 2s bands of N, O and F, is left out, so its count can be short.", "In our tests against measurement (in arXiv:1505.05245 and arXiv:2007.11150), r²SCAN put the d states of Zn and Cd 1.6 to 3.2 eV too high.", "Energies are from the valence-band top, and states are counted down to −12 eV, or −17 for Cd 4d. A shell may have gaps between its marks, so its centre is a mean and needn't be a level. Weight in a distant band can pull a mark far out, and the centre too.", "The shares of the highest filled and the lowest empty state are means over any states that are degenerate with them. Those within 0.3 eV can differ, since a flatter band nearby can outweigh that state.", "The remaining notes are on the crystal's structure and ground state.", "The gap in r²SCAN is typically 20 to 30% too narrow, by our tests."], "caution": "Some of these results are doubtful; see the notes after them.", "values": {"filled_shells": {"Cd 4d": {"electrons_per_atom": 10.0, "centre_eV": -5.46, "lower_mark_eV": -6.5, "upper_mark_eV": -3.2}, "Si 3p": {"electrons_per_atom": 0.9, "centre_eV": -6.62, "lower_mark_eV": -9.8, "upper_mark_eV": -3.0}, "P 3p": {"electrons_per_atom": 1.1, "centre_eV": -5.57, "lower_mark_eV": -9.6, "upper_mark_eV": -1.9}, "O 2p": {"electrons_per_atom": 5.1, "centre_eV": -3.05, "lower_mark_eV": -7.7, "upper_mark_eV": -0.5}}, "shares_within_0.3_eV_of_the_valence_band_top_percent": {"O 2p": 91, "Cd 4d": 6, "P 3p": 1, "the rest": 2}, "shares_within_0.3_eV_of_the_conduction_band_bottom_percent": {"O 2p": 8, "the rest": 91}, "shares_of_the_highest_filled_state_percent": {"O 2p": 90, "Cd 4d": 7, "P 3p": 1, "the rest": 2}, "shares_of_the_lowest_empty_state_percent": {"O 2p": 6, "the rest": 94}}, "structure": {"cell": {"a": 17.321, "b": 5.171, "c": 12.545, "beta": 103.38}, "sites": [["Cd", "8f", 0.2446, 0.1561, 0.1317], ["Si", "4e", 0, 0.8588, 0.25], ["P", "8f", 0.118, 0.3543, 0.6295], ["P", "8f", 0.1314, 0.1746, 0.4139], ["O", "8f", 0.0415, 0.3237, 0.6751], ["O", "8f", 0.0636, 0.04, 0.3285], ["O", "8f", 0.089, 0.2114, 0.5139], ["O", "8f", 0.1323, 0.3663, 0.1146], ["O", "8f", 0.1476, 0.431, 0.3704], ["O", "8f", 0.1863, 0.1993, 0.6974], ["O", "8f", 0.2, 0.0086, 0.9508]], "relaxed_in": "r²SCAN", "starting_structure": "a calculated one from the Materials Project"}, "ground_state": {"method": "r²SCAN", "program": "our DFT code", "energy_above_hull_meV_per_atom": 4, "magnetic_order": "none"}, "notes_on_the_results": {"notes": ["The rest of the states lies in shells that aren't named, such as most elements' outer s, or in no orbital, as between the atoms. At the conduction-band bottom it is so large that the named shells are a poor description. Most metals' empty p shells aren't projected on, so their neighbours' counts and shares take in part of that weight.", "The remaining notes are on the crystal's structure and ground state.", "Learned potentials relaxed some other structures of this formula and put them higher, and DFT didn't calculate them, so one may still be lower."]}, "run_times": {"this_property": ["Our DFT code, r²SCAN single point with density of states (42 atoms, 75 k-points, 605-point k-mesh for the density of states): 2.2 min on 16 vCPUs (AMD EPYC)."]}}